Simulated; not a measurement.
{"formula": "LuTaO4", "space_group": "I4_1/a", "property": "point defect", "of": {"defect": "interstitial H"}, "method": {"name": "DD-RSH-CAM supercell at one k-point, with the atoms held where r²SCAN left them after a search in PBEsol, and corrected for its size", "program": "VASP 6.6.1, with our DFT code for the band gap and the permittivities, and pydefect 0.10.1 for the correction", "known_error": "Hydrogen's levels were 0.13 eV from measured ones on average in eight semiconductors, though in wide gaps it came out deep where a shallow state is also seen."}, "notes": ["Charges from +1 to −1 were calculated, in a supercell of 60 atoms whose images lie 9.7 Å apart. There, at one mean-value k-point, away from Γ, VASP relaxed ten defect structures with PBEsol, and then, with r²SCAN, the best at each charge that the defect held. A relaxation stops, often at its first step in the second functional, once it is predicted to gain under 4 meV more in the first or 8 meV in the second, and that gain is counted. One that runs out of steps may have up to 50 meV left. The size correction (after Kumagai and Oba) uses a static permittivity of 16 to 25 by axis.", "Only its likeliest places were calculated, so a lower one may have been missed. Only the nearest neighbours are listed, so longer bonds may be left out.", "The remaining notes are on the crystal's structure and ground state.", "In a wide-gap oxide of Ti, V, Nb, Ta, Mo or W, the gap in r²SCAN is typically 0 to 15% below the measured edge of absorption, by our tests."], "structure": {"origin_choice": 2, "cell": {"a": 5.134, "c": 10.794}, "sites": [["Lu", "4a", 0, 0.25, 0.125], ["Ta", "4b", 0, 0.25, 0.625], ["O", "16f", 0.1848, 0.0007, 0.2834]], "relaxed_in": "r²SCAN", "starting_structure": "a guess, made by putting other elements into another crystal's structure, and relaxing or resizing it with learned potentials"}, "values": {"host_band_gap_eV": 7.23, "stable_charges": [1, -1], "transition_levels": [{"charges": "+1/-1", "above_valence_band_eV": 4.94, "below_conduction_band_eV": 2.3}]}, "ground_state": {"method": "r²SCAN", "program": "our DFT code", "energy_above_hull_meV_per_atom": 14, "magnetic_order": "none"}, "notes_on_the_results": {"notes": ["VASP then ran DD-RSH-CAM on three of the defect's structures and on the perfect cell, with the atoms held. Those are the states that were stable in r²SCAN or might become so, and the hybrid hasn't tested any other charge. The valence-band top is the perfect cell's highest level, moved by r²SCAN's step from its k-point to the true top, and the gap of 7.2 eV is DD-RSH-CAM's by our DFT code. These values leave out spin–orbit coupling, which narrows the ground state's gap by 0.05 eV. DD-RSH-CAM's share of exact exchange falls from 100% at short range to 23% at long range, which is the inverse of the crystal's electronic permittivity, and is half way between at 0.3 Å. Where a band edge is made of d levels whose shell isn't full, DD-RSH-CAM's gap can be far too wide: by 1 to 3 eV in the monoxides from MnO to NiO (Liu et al., 2020, J. Phys.: Condens. Matter 32, 015502). In our tests it is 0.7 eV too wide in TiO₂, whose shell is empty, and in LiCoO₂, whose cobalt has no moment, it is 6.5 eV where HSE06 gives 4.2.", "As the Fermi level rises through the gap, the defect's charge goes from +1 to −1. (+1/−1) lies 4.94 eV above the valence-band top and 2.30 eV below the conduction-band bottom. It takes more than one electron at once (negative U), and there the charge 0 lies 0.79 eV higher.", "Counting from the valence-band top, the study from r²SCAN's energies, in HSE06's gap of 6.0 eV, has (+1/−1) at 4.02 eV. That puts (+1/−1) 1.99 eV below HSE06's conduction-band bottom.", "At a charge of +1, it has 1 O at 1.00 Å. At a charge of −1, it has 2 Ta at 1.96 to 2.20 Å, 3 O at 2.12 to 2.26 Å and 1 Lu at 2.49 Å.", "The remaining notes are on the crystal's structure and ground state.", "The crystal lies 14 meV per atom above another structure of this formula, one from the Materials Project in space group P2/c."]}, "run_times": {"this_property": ["Our DFT code, r²SCAN DFPT permittivity and Born charges with their ground state (12 atoms, 75 k-points, further k-points of its own for the field's response): 7 s on 16 vCPUs (AMD EPYC).", "Our DFT code, RPA@r²SCAN dielectric matrix at one q-point with its ground state (12 atoms, 9 k-points, 1,277 empty bands, 150 eV screening cutoff): 27 s on 16 vCPUs (Intel Xeon).", "Our DFT code, DD-RSH-CAM single point (12 atoms, 32 k-points): 13 s on 16 vCPUs (AMD EPYC).", "Our DFT code, DD-RSH-CAM's screened stand-in single point with band energies (12 atoms, 32 k-points, bands at 2 k-points): 28 s on 16 vCPUs (Intel Xeon).", "Our DFT code, r²SCAN single point (12 atoms, 75 k-points): 9 s on 4 vCPUs (Intel Xeon).", "Our DFT code, HSE06 single point with band energies (12 atoms, 32 k-points, bands at 2 k-points): 15 s on 16 vCPUs (AMD EPYC).", "Our DFT code, r²SCAN single point with band energies (12 atoms, 128 k-points, bands at 4 k-points): 12 s on 4 vCPUs (Intel Xeon).", "Our DFT code, r²SCAN DFPT Γ-point phonons, permittivity and Born charges with their ground state (12 atoms, 75 k-points, further k-points of its own for the field's response): 17 s on 16 vCPUs (AMD EPYC).", "pydefect, finite-size charge corrections, 12 runs: 2 to 3 s each on 4 vCPUs, summing to 26 s.", "Its runs, timed or not, include those on the perfect crystal, and the semilocal search for the defect's structures."]}}